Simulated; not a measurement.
{"formula": "Cd2P3I", "space_group": "C2/c", "property": "orbital make-up of the electronic states", "method": {"name": "r²SCAN, with Löwdin's projections of the states", "program": "our DFT code", "known_error": "In our tests on 61 crystals, our DFT code and VASP agreed within 0.05 eV on a centre and 1 point on a share nine times in ten, but another choice of orbitals often changes a share by 10 to 60% of itself, and typically moves a centre by 0.1 eV, or by 0.3 for an early metal's d and 0.7 for a metal's p."}, "notes": ["Our DFT code projects the states on free atoms' orbitals, made orthogonal by Löwdin's method, and our own script averages over energy, so counts and shares are approximate.", "A shell's centre is the mean energy of the middle 80% of its filled states, over all its element's atoms, and its marks are the means around their 10% and 90% points. Its count includes its share of the bonds, so a formally empty shell has one too.", "In our tests against measurement (in arXiv:1505.05245 and arXiv:2007.11150), r²SCAN put the d states of Zn and Cd 1.6 to 3.2 eV too high.", "Energies are from the valence-band top, and states are counted down to −17 eV. A shell may have gaps between its marks, so its centre is a mean and needn't be a level. Weight in a distant band can pull a mark far out, and the centre too.", "The shares of the highest filled and the lowest empty state are means over any states that are degenerate with them. Those within 0.3 eV can differ, since a flatter band nearby can outweigh that state.", "These states are calculated without spin–orbit coupling, which would split I 5p.", "The remaining notes are on the crystal's structure and ground state.", "A measured crystal that otherwise matches it is reported with a distortion to a lower symmetry, which the calculated one lacks.", "The gap in r²SCAN is typically 20 to 30% too narrow, by our tests."], "caution": "Some of these results are doubtful; see the notes after them.", "structure": {"cell": {"a": 8.32, "b": 9.355, "c": 7.581, "beta": 99.5}, "sites": [["Cd", "8f", 0.2485, 0.1422, 0.221], ["P", "4e", 0, 0.305, 0.25], ["P", "8f", 0.1105, 0.4545, 0.461], ["I", "4e", 0, 0.8788, 0.25]], "relaxed_in": "r²SCAN", "starting_structure": "a measured one from the Crystallography Open Database"}, "values": {"filled_shells": {"Cd 4d": {"electrons_per_atom": 10.0, "centre_eV": -8.57, "lower_mark_eV": -8.9, "upper_mark_eV": -8.2}, "P 3p": {"electrons_per_atom": 3.8, "centre_eV": null, "lower_mark_eV": null, "upper_mark_eV": -0.8}, "I 5p": {"electrons_per_atom": 5.6, "centre_eV": -2.59, "lower_mark_eV": -4.6, "upper_mark_eV": -1.2}}, "shares_within_0.3_eV_of_the_valence_band_top_percent": {"P 3p": 77, "I 5p": 9, "Cd 4d": 2, "the rest": 12}, "shares_within_0.3_eV_of_the_conduction_band_bottom_percent": {"P 3p": 35, "I 5p": 3, "the rest": 62}, "shares_of_the_highest_filled_state_percent": {"P 3p": 87, "Cd 4d": 2, "I 5p": 2, "the rest": 9}, "shares_of_the_lowest_empty_state_percent": {"P 3p": 34, "I 5p": 1, "the rest": 65}}, "ground_state": {"method": "r²SCAN", "program": "our DFT code", "energy_above_hull_meV_per_atom": 4, "magnetic_order": "none"}, "notes_on_the_results": {"notes": ["Part of P 3p lies far down, among the s bands, which pull its lower mark down to −8.7 eV, and can pull its centre too, which comes out at −3.50 eV, so neither is given as a value.", "The rest of the states lies in shells that aren't named, such as most elements' outer s, or in no orbital, as between the atoms. At the conduction-band bottom it is so large that the named shells are a poor description. Most metals' empty p shells aren't projected on, so their neighbours' counts and shares take in part of that weight.", "The remaining notes are on the crystal's structure and ground state.", "The crystal's relaxation began in space group Cc with 12 atoms in the primitive cell, and ended within 0.03 Å of the higher symmetry of space group C2/c."]}, "run_times": {"this_property": ["Our DFT code, r²SCAN single point with density of states (12 atoms, 4×4×4 k-mesh, 648-point k-mesh for the density of states): 49 s on 16 vCPUs (AMD EPYC)."]}}